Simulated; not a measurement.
{"formula": "Ta3SiN4", "space_group": "Pm-3m", "property": "surface energy and work function", "of": {"face": "(3 1 0)", "terminations": ["Ta2N2, with TaSiN2 at 0.69 Å beneath it as cut", "TaSiN2, with Ta2N2 at 0.69 Å beneath it as cut"]}, "method": {"name": "r²SCAN on a slab", "program": "dft", "known_error": "In our r²SCAN tests, work functions were 0.2 eV too low on average and up to 0.7 (37 faces of 16 crystals), and five elements' mean surface energies within 21% of measurement; compounds' are untested."}, "notes": ["The surface stress is rough: in our test on one face of a metal, it went from 0.8 to 1.9 N/m with the mesh and the thickness.", "The cut breaks 23.0 Ta–Si (3.11 Å), 23.0 Ta–Ta (3.11 Å), 19.7 Ta–N (2.20 Å) and 6.6 Si–N (2.20 Å) bonds per nm², for the two new faces together.", "The slab's two sides differ, so its energy and stress are their means, and any pair of numbers is in the order of the terminations.", "The slab is bare and stoichiometric. A learned potential (PET-OMat) chose its cut and starting positions, from which r²SCAN relaxed it, with its middle held. A reconstruction may have been missed, and no other thickness was tried.", "The values leave out spin–orbit coupling."], "caution": "Some of these results are doubtful; see the notes after them.", "structure": {"cell": {"a": 4.391}, "sites": [["Ta", "3c", 0, 0.5, 0.5], ["Si", "1a", 0, 0, 0], ["N", "1b", 0.5, 0.5, 0.5], ["N", "3d", 0.5, 0, 0]], "relaxed_in": "r²SCAN", "starting_structure": "an ordered model of a disordered alloy, made by putting other elements into a structure from the Materials Project or the Crystallography Open Database and relaxing it with the learned potential PET-OMat", "slab": {"atoms": 64, "thickness_A": 11.1, "surface_cell": {"a": 4.39, "b": 13.89, "gamma": 90.0}}}, "values": {"mean_surface_energy_J_per_m2": null, "work_function_eV": [3.83, 3.8], "mean_tensile_surface_stress_averaged_over_directions_N_per_m": 4.7, "outer_atoms_move_out_from_slab_middle_A": [{"Ta": {"least": -0.32, "greatest": -0.21}, "N": -0.1}, {"Ta": -0.28, "Si": 0.12, "N": -0.11}]}, "ground_state": {"method": "r²SCAN", "program": "dft", "energy_above_hull_meV_per_atom": 782, "magnetic_order": "none"}, "notes_on_the_results": {"notes": ["Relaxed in a learned potential, the crystal would itself distort in this face's cell. That may have lowered the surface energy by up to 1.67 J/m², so it isn't given as a value. The slab's free planes may have distorted too, so its other values are less sure.", "Relaxing moves Si atoms by up to 1.0 Å, so the values are of a face that has rearranged, and may no longer end as it was cut.", "The final run, on a finer mesh than the relaxation's, leaves forces of up to 0.13 eV/Å, so the moves are rough.", "Another cut of this face, which the learned potential puts about as low or lower, wasn't calculated to the end or failed a check."]}, "run_times": {"this_property": ["The learned potential PET-OMat, first guess at the structure, which DFT may not use (8 atoms): 8 s on 4 vCPUs (Intel Xeon).", "The learned potential PET-OMat, screening and relaxations of candidate slabs, 3 runs (at most 112 atoms): from 81 s (1 face) to 3.2 min (7 faces) on 16 vCPUs, summing to 6.2 min.", "r²SCAN relaxation in a fixed cell, 4 runs (cell with vacuum): from 64 s (48 atoms, 30 k-points, 8 steps) to 3.5 min (64 atoms, 27 k-points, 14 steps) on 16 vCPUs (AMD EPYC), summing to 9.4 min.", "r²SCAN single point, 4 runs (cell with vacuum): from 68 s (48 atoms, 72 k-points) to 81 s (64 atoms, 52 k-points) on 16 vCPUs (AMD EPYC), summing to 5.0 min.", "r²SCAN single point, 3 runs (8 atoms): from 20 s (2,574 k-points) to 74 s (2,664 k-points) on 4 vCPUs (AMD EPYC), summing to 2.1 min.", "Together these used 5.6 vCPU-hours.", "These runs were for 4 cuts of its faces together."]}}